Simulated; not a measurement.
{"step": "AlH2(CH2CHCH2)* → AlH2* + CH2CHCH2*", "face": "NiAl(110)", "about": "Part of a network of reactions for the thermal atomic layer deposition of NiAl on itself. The slab was cut from the crystal at rev-vdW-DF2's lattice (a = 2.881 Å), and is 6.2 Å thick, with its lowest 50% of atoms held and Al and Ni outermost. In rev-vdW-DF2 it had the lowest surface energy of 8 endings of 5 low-index faces that aren't polar, each in its smallest cell, at chemical potentials midway between those of the film's equilibria with its two neighbouring solids. In rev-vdW-DF2's tests of this slab with Cl, CO and an adatom, a finer k-mesh than the energies' moved an energy of adsorption by up to 0.02 eV (1.2%), a wider cell (where the site was the same) by 0.01 eV (1.1%), and more held layers by 0.04 eV (2.9%), where the percentages are of those energies' mean size.", "method": "Plane-wave PAW DFT in our DFT code. rev-vdW-DF2 made the structures and vibrations, from starts that learned potentials proposed, and r²SCAN+rVV10, optB88-vdW and RPBE are single points on those structures. optB88-vdW is close kin to rev-vdW-DF2, so their agreement shows little, and RPBE has no dispersion, so it binds large fragments too weakly. A star marks what is adsorbed. Each fragment is alone in its cell on a clean face, where a film that grows is crowded and rough. Energies are electronic, with no zero-point energy unless they say so. The slab is Al32Ni32, with its lowest 32 atoms held, in a cell of 0.94 nm² by 22.5 Å, with a dipole correction. Its k-mesh is 2×2 shifted for structures and 3×3 for energies, which are extrapolated from a Gaussian smearing of 0.2 eV. Each energy had a search for lower electronic states. rev-vdW-DF2's also tested for a magnet, and the other methods have spin only where it found one. Wavenumbers are with the slab held still, so by the reduced mass the stretch of a bond to one of its atoms is too low, by up to about half where that atom is much the lighter. Reactants and products are each at their lowest found, and apart, from runs that aren't among those timed here. Free molecules and solids were relaxed in rev-vdW-DF2 too, in cells and meshes of their own, and each method has one cutoff for them and the slab. Atoms count as bonded within 1.22 times the sum of their covalent radii plus 0.1 Å, and hollows of different stacking aren't told apart.", "search": "The learned potential PET-MAD began 32 scans, and refined the lowest, which it also tried at 24 other places. Another learned potential climbed from 32 copies of the lowest tops. DFT tried 3 of the lowest paths, and a lower one may exist. Moves between sites and conformers are taken to be faster than the step. One calculator jumped between all these structures, which is the likely cause of any warning on its trajectory's energy.", "known_errors": ["Against 15 barriers of small molecules on Ru, Rh, Ir and NiAl, derived from measurements (three are those of functionals that match molecular beams, one of them RPBE), the mean absolute error was 0.41 eV (46% of the mean size) in rev-vdW-DF2, 0.50 (55%) in r²SCAN+rVV10, 0.35 (39%) in optB88-vdW and 0.16 (18%) in RPBE. On average rev-vdW-DF2 put the 7 from the gas 0.56 eV (77%) too low, the 5 splittings on the surface 0.29 eV (31%) too low and the 3 recombinations 0.28 eV (22%) too high. In rev-vdW-DF2, 29 differences between them of over 0.2 eV (0.87 on average) were 58% off, and 86% had the right sign. So rev-vdW-DF2 missed our pass mark (0.2 eV and 25%, with differences under 50% off and 85% right in sign). RPBE met it. Trends between faces are barely tested. No measured case had a halogen, a precursor or a large ligand, or was on Mo or a silicide.", "In all 26 whole reactions that were checked against tabulated enthalpies (of metal halides, carbonyls and RuO₄), all four methods put the way from the gaseous precursor to the film too far uphill, by a mean 1.6 to 1.9 eV a molecule (47% to 57% of the mean size). Their spread doesn't show this error, and how it's shared among the steps is unknown.", "A random 162 steps were searched again on PET-MAD alone, about three times as hard and from another seed. In rev-vdW-DF2 its top was over 0.1 eV lower (about 14% of a typical barrier) in 24, and that much higher in 11. Only 10 of the lower ones were converged saddles that lead to the products, and those were at most 0.5 eV lower.", "As a test of the program alone, VASP made r²SCAN+rVV10 single points on the same structures for 1099 steps of smaller fragments without spin. Its barriers differed from our DFT code's by a mean 0.004 eV (0.6% of their mean size), and by at most 0.03."], "outcome": "The top is a saddle that was converged on DFT's forces, with a negative curvature along its mode. DFT relaxations from its two sides gave the structures before and after it. Those could stop at 0.05 eV/Å, so either may be a shelf and no true minimum.", "top_above_the_reactants_eV": {"rev-vdW-DF2": 0.57, "r²SCAN+rVV10": 0.49, "optB88-vdW": 0.68, "RPBE": 0.96, "range": "0.47 eV, 70% of their mean size (0.19 eV without RPBE)"}, "top_above_the_free_molecule_eV": {"rev-vdW-DF2": -1.55, "r²SCAN+rVV10": -1.95, "optB88-vdW": -1.39, "RPBE": -0.34, "range": "1.61 eV, 123% of their mean size (0.56 eV without RPBE)", "signs": "agree"}, "reaction_energy_eV": {"rev-vdW-DF2": 0.28, "r²SCAN+rVV10": 0.25, "optB88-vdW": 0.36, "RPBE": 0.51, "range": "0.26 eV, 74% of their mean size (0.11 eV without RPBE)", "signs": "agree"}, "rates": {"about": "By transition-state theory, at kT/h over the highest in free energy of the top and the two sides, with no tunnelling, diffusion or count of equivalent paths. Where two fragments meet, a constant is per site, and is to be multiplied by both coverages. The adsorbate's atoms vibrate harmonically on a rigid slab, with imaginary modes and those under 50 cm⁻¹ raised to that, which understates the entropy of what is loosely bound.", "°C": [200, 300, 400], "forward": {"rev-vdW-DF2_zero_point_change_to_the_top_eV": -0.07, "rev-vdW-DF2_prefactor_over_the_top_at_300_°C_per_s": "6.6e+11", "log10_rate_constant_per_s": {"rev-vdW-DF2": [6.5, 7.4, 8.1], "r²SCAN+rVV10": [7.3, 8.1, 8.7], "optB88-vdW": [5.3, 6.4, 7.3], "RPBE": [2.3, 4.0, 5.2], "range": [5.0, 4.1, 3.5], "range_without_RPBE": [2.0, 1.7, 1.4]}}, "backward": {"rev-vdW-DF2_zero_point_change_to_the_top_eV": -0.02, "rev-vdW-DF2_prefactor_over_the_top_at_300_°C_per_s": "1.4e+12", "log10_rate_constant_per_s": {"rev-vdW-DF2": [9.3, 9.8, 10.2], "r²SCAN+rVV10": [9.8, 10.2, 10.5], "optB88-vdW": [9.0, 9.5, 9.9], "RPBE": [7.6, 8.4, 9.0], "range": [2.2, 1.8, 1.5], "range_without_RPBE": [0.8, 0.7, 0.6]}}, "from_the_gas": {"about": "Of an ideal gas that is trapped at every collision, and then either leaves or takes this step, on 15 sites a nm².", "collisions_per_site_and_s_at_10_Pa": [9600.0, 8800.0, 8100.0], "log10_chance_per_collision": {"rev-vdW-DF2": [0.0, 0.0, 0.0], "r²SCAN+rVV10": [0.0, 0.0, 0.0], "optB88-vdW": [0.0, 0.0, 0.0], "RPBE": [-2.3, -2.9, -3.2], "range": [2.3, 2.9, 3.2], "range_without_RPBE": [0.0, 0.0, 0.0]}}}, "in_rev-vdW-DF2": {"apart": {"AlH2(CH2CHCH2)*": "Al to 2 Al and 2 Ni; H to 1 Al; H to 1 Ni", "AlH2*": "Al to 2 Al and 2 Ni; H to 1 Ni", "CH2CHCH2*": "C to 1 Ni (×2); C to 1 Al"}, "along_the_path": {"before": {"eV_against_the_top_on_the_structures_mesh": -0.24, "parting_Al1–C7_Å": 2.12, "bonded": "Al to 2 Al and 2 Ni; C to 1 Ni (×2); C to 1 Al; H to 1 Ni"}, "top": {"eV_against_the_top_on_the_structures_mesh": 0.0, "parting_Al1–C7_Å": 3.18, "bonded": "Al to 2 Al and 2 Ni; C to 1 Ni (×2); C to 1 Al; H to 1 Ni"}, "after": {"eV_against_the_top_on_the_structures_mesh": -0.03, "parting_Al1–C7_Å": 3.43, "bonded": "Al to 2 Al and 2 Ni; C to 1 Ni (×2); C to 1 Al and 1 Ni; H to 1 Ni"}}, "at_the_top": {"bonds_to_the_slab_Å": {"Al1–Ni(s)": [2.34, 2.4], "Al1–Al(s)": [2.75, 2.8], "C2–Ni(s)": [2.1], "C5–Ni(s)": [2.11], "C7–Al(s)": [2.12], "H11–Ni(s)": [1.57]}, "own_bonds_Å": {"C2–C5": 1.41, "C5–C7": 1.49, "Al1–H10": 1.59, "Al1–H11": 1.85}, "bader_charge_e": -0.25, "bader_charges_e": {"Al1": 1.72, "C2": -0.18, "C5": -0.11, "C7": -0.58}, "work_function_eV": {"clean": 4.89, "with_it": 4.4}, "d_band_centre_of_the_bonded_atoms_when_clean_eV": -1.53, "largest_move_of_a_slab_atom_Å": 0.34, "wavenumbers_cm-1": "57i 93 132 157 172 268 302 324 346 398 414 456 475 525 753 835 890 910 928 993 1034 1122 1195 1340 1363 1449 1571 1867 2818 2879 2959 2983 3082", "structure_Å": "Al1 0.00 0.00 1.79; C2 1.67 -4.04 2.03; H3 0.70 -3.57 2.24; H4 1.75 -5.06 2.42; C5 2.80 -3.20 1.99; H6 3.75 -3.61 2.36; C7 2.67 -1.72 1.88; H8 3.67 -1.24 1.94; H9 2.10 -1.29 2.73; H10 0.11 0.13 3.37; H11 -0.76 -1.68 1.57; Al(s) -1.76 1.03 -0.06; Al(s) 1.73 -1.33 0.03; Ni(s) 0.78 1.00 -0.17; Ni(s) -0.84 -1.40 0.03; Ni(s) 2.38 -3.95 0.06"}}, "notes": ["No barrier was sought between the gas and its adsorbed state."], "run_times": ["a search for a fragment's poses with the learned potential PET-MAD (75 atoms): 658 s on 16 vCPUs (AMD EPYC).", "a search for a step's saddles with the learned potential PET-MAD (75 atoms): 987 s on 16 vCPUs (AMD EPYC).", "rev-vdW-DF2 search for a saddle and its ends in our DFT code, with the learned potential PET-MAD choosing the steps, 2 runs (75 atoms): 236 to 352 s each on 16 vCPUs (AMD EPYC).", "rev-vdW-DF2 relaxation of a slab in our DFT code (64 atoms): 23 s on 16 vCPUs (AMD EPYC).", "rev-vdW-DF2 single point on a slab in our DFT code, with a search for lower electronic states, 3 runs (64 to 75 atoms): 11 to 175 s each on 16 vCPUs (AMD EPYC).", "r²SCAN+rVV10 single point on a slab in our DFT code, with a search for lower electronic states, 2 runs (64 to 75 atoms): 71 to 97 s each on 16 vCPUs (AMD EPYC).", "optB88-vdW single point on a slab in our DFT code, with a search for lower electronic states, 2 runs (64 to 75 atoms): 18 to 38 s each on 16 vCPUs (AMD EPYC).", "RPBE single point on a slab in our DFT code, with a search for lower electronic states, 2 runs (64 to 75 atoms): 17 to 26 s each on 16 vCPUs (AMD EPYC).", "searches for saddles and their ends with a learned potential, and not DFT (75 atoms): 26 s on one shared H100.", "rev-vdW-DF2 force constants of an adsorbate by finite differences in our DFT code, 2 runs (75 atoms): 273 to 390 s each on 16 vCPUs (AMD EPYC)."]}